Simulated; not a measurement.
{"formula": "AlMoO4", "space_group": "Cmmm", "property": "magnetic ground state among collinear orders", "method": {"name": "r²SCAN+U (U = 2.7 eV on Mo)", "program": "dft", "known_error": "On oxides and halides with a U in our tests, it told rightly whether a magnet has a net moment or is an antiferromagnet in 158 of 184, missed measured ordered moments by 0.3 μB on average, and gave an order to 10 of 11 that really have none. Its competing phases and elements may have used one too. Put on one zero, their energies agreed within 0.13 meV per atom in nine of ten, but about one magnetic run in fifty ended in another state."}, "notes": ["The moments are spins alone, and a site's is that within a sphere whose radius is about 0.4 of its atom's shortest bond. That holds only a third to three quarters of a 4d or 5d ion's spin.", "The gap in r²SCAN+U may be too narrow, but a U on Mo or W can also open a gap in a crystal that is really a metal.", "A U can give moments to a compound with one d electron that really has none, as it does the metal SrVO₃, and VO₂, whose ions really pair."], "caution": "Some of these results are doubtful; see the notes after them.", "structure": {"cell": {"a": 6.29, "b": 6.439, "c": 2.964}, "sites": [["Al", "2a", 0, 0, 0], ["Mo", "2c", 0.5, 0, 0.5], ["O", "4h", 0.1978, 0, 0.5], ["O", "4i", 0, 0.2914, 0]], "relaxed_in": "r²SCAN+U (U = 2.7 eV on Mo)", "starting_structure": "a calculated one from the Alexandria database"}, "values": {"magnetic_order": "antiferromagnetic", "kind_of_order_is_decided_in_this_method": true, "net_moment_μB_per_formula_unit": 0.0, "site_moments_μB": {"Mo": [0.52, -0.52]}, "list_of_orders": [{"order": "the ground state's order (spins opposed in all of the Mo–Mo pairs at 2.96 Å and none at 4.50 Å)", "energy_meV_per_magnetic_atom": -81}, {"order": "spins opposed in all of the Mo–Mo pairs at 2.96 Å and half at 4.50 Å", "energy_meV_per_magnetic_atom": -81}, {"order": "spins opposed in all of the Mo–Mo pairs at 2.96 Å and all at 4.50 Å", "energy_meV_per_magnetic_atom": -81}, {"order": "spins opposed in half of the Mo–Mo pairs at 2.96 Å and none at 4.50 Å", "energy_meV_per_magnetic_atom": -44}, {"order": "parallel spins", "energy_meV_per_magnetic_atom": 0}]}, "ground_state": {"method": "r²SCAN+U", "program": "dft", "energy_above_hull_meV_per_atom": 23}, "notes_on_the_results": {"notes": ["By their coarse meshes of k-points, the list's energies can be several meV off.", "Spins are opposed in all of the Mo–Mo pairs at 2.96 Å. The spins form alternating (001) layers, 3.0 Å apart.", "This is the lowest state found from 15 collinear starts. The list's distances and energies, per Mo, are from rougher runs with fewer k-points, on one structure close to the final one. With the two compared states relaxed and with the full k-points, this state lies 46 meV per Mo below parallel spins. The list leaves out further states, from +0.4 up.", "The electrons with a U may settle in several states, and this is the lowest that a search found in this cell.", "A U works against bonds between atoms of Mo or W, and favours moments in their place: in our tests with r²SCAN, it removed the pairs of MoO₂'s measured structure, and took the real La₂Mo₂O₇ from 9 to 67 meV per atom above the hull. Here such atoms have moments and lie near enough to bond, so those moments, the structure and any gap may be false, and the crystal may seem more stable than it is."]}}